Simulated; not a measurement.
{"formula": "YAuTe2", "space_group": "Ima2", "property": "Raman spectrum", "method": {"name": "harmonic modes at Γ, from force constants by displacements in r²SCAN+rVV10, and Born charges and Raman tensors by perturbation theory in r²SCAN, with Placzek's formula for a powder's areas at 532 nm and 300 K, off resonance", "program": "The DFT code, with our own scripts for the modes, their symmetries and their areas", "known_error": "In our tests on 40 insulators, half of 110 measured Raman lines were met within 1.4%, and nine in ten within 7%."}, "notes": ["Strongest means of largest area. Widths aren't calculated, and a narrow line may stand taller.", "Only a few kinds of bond are examined in naming a mode's motion, so it may also stretch others.", "Stability away from Γ wasn't calculated.", "The values leave out spin–orbit coupling.", "The remaining notes are on the crystal's structure and ground state.", "The ground state's two gaps alone don't show whether spin–orbit coupling has inverted the bands.", "Without spin–orbit coupling, a narrow gap in r²SCAN+rVV10 of a compound of Sb, Te, Hg or Tl can be too wide as well as too narrow.", "With spin–orbit coupling a gap in r²SCAN+rVV10 is usually too narrow, unless the bands are inverted, so it needn't be nearer the real one than the gap without."], "caution": "Some of these results are doubtful; see the notes after them.", "values": {"lines_allowed_by_symmetry": 21, "strongest_line_cm-1": null, "strongest_line_percent_of_area": null, "strongest_line_efficiency_1e-9_per_cm_per_sr": null, "total_efficiency_1e-9_per_cm_per_sr": null, "lines": [{"frequency_cm-1": 29, "symmetry": "B2", "area_percent_of_strongest": null, "kinetic_energy_and_motion": "Te 63%, Y 32%"}, {"frequency_cm-1": 50, "symmetry": "B1", "area_percent_of_strongest": null, "kinetic_energy_and_motion": "Te 48%, Au 29%, Y 23%"}, {"frequency_cm-1": 55, "symmetry": "A2", "area_percent_of_strongest": null, "kinetic_energy_and_motion": "Au 87%"}, {"frequency_cm-1": 59, "symmetry": "B2", "area_percent_of_strongest": null, "kinetic_energy_and_motion": "Te 47%, Au 36%, Y 17%"}, {"frequency_cm-1": 67, "symmetry": "B1", "area_percent_of_strongest": null, "kinetic_energy_and_motion": "Au 87%; stretches Au–Te"}, {"frequency_cm-1": 79, "symmetry": "A1", "area_percent_of_strongest": null, "kinetic_energy_and_motion": "Au 56%, Te 42%"}, {"frequency_cm-1": 89, "symmetry": "B2", "area_percent_of_strongest": null, "kinetic_energy_and_motion": "Au 74%, Te 25%; stretches Au–Te"}, {"frequency_cm-1": 95, "symmetry": "A1", "area_percent_of_strongest": null, "kinetic_energy_and_motion": "Te 82%, Y 18%; stretches Au–Te"}, {"frequency_cm-1": 97, "symmetry": "B1", "area_percent_of_strongest": null, "kinetic_energy_and_motion": "Te 99%"}, {"frequency_cm-1": 99, "symmetry": "A2", "area_percent_of_strongest": null, "kinetic_energy_and_motion": "Te 85%; stretches Au–Te"}, {"frequency_cm-1": 121, "symmetry": "A1", "area_percent_of_strongest": null, "kinetic_energy_and_motion": "Y 84%"}, {"frequency_cm-1": 122, "symmetry": "A1", "area_percent_of_strongest": null, "kinetic_energy_and_motion": "Te 95%; stretches Au–Te"}, {"frequency_cm-1": 131, "symmetry": "B2", "area_percent_of_strongest": null, "kinetic_energy_and_motion": "Te 91%"}, {"frequency_cm-1": 137, "symmetry": "A2", "area_percent_of_strongest": null, "kinetic_energy_and_motion": "Te 96%; stretches Au–Te"}, {"frequency_cm-1": 137, "symmetry": "B2", "area_percent_of_strongest": null, "kinetic_energy_and_motion": "Y 55%, Te 44%"}, {"frequency_cm-1": 151, "symmetry": "B1", "area_percent_of_strongest": null, "kinetic_energy_and_motion": "Y 55%, Te 42%"}, {"frequency_cm-1": 152, "symmetry": "B2", "area_percent_of_strongest": null, "kinetic_energy_and_motion": "Te 50%, Au 37%; stretches Au–Te"}, {"frequency_cm-1": 164, "symmetry": "B1", "area_percent_of_strongest": null, "kinetic_energy_and_motion": "Te 52%, Au 44%; stretches Au–Te"}, {"frequency_cm-1": 166, "symmetry": "A2", "area_percent_of_strongest": null, "kinetic_energy_and_motion": "Y 89%"}, {"frequency_cm-1": 174, "symmetry": "A1", "area_percent_of_strongest": null, "kinetic_energy_and_motion": "Y 79%, Te 19%"}, {"frequency_cm-1": 177, "symmetry": "B2", "area_percent_of_strongest": null, "kinetic_energy_and_motion": "Y 58%, Te 34%"}], "optical_modes_by_where_symmetry_allows_them": {"Raman": "4A2", "Raman and infrared": "5A1 + 5B1 + 7B2"}, "mean_electronic_permittivity": 23.13}, "structure": {"cell": {"a": 8.139, "b": 4.108, "c": 13.119}, "sites": [["Y", "4b", 0.25, 0.0124, 0], ["Au", "4a", 0, 0, 0.1868], ["Te", "4a", 0, 0, 0.4119], ["Te", "4b", 0.25, 0.5642, 0.1835]], "relaxed_in": "r²SCAN+rVV10", "starting_structure": "a calculated one from the Alexandria database"}, "ground_state": {"method": "r²SCAN+rVV10", "program": "dft", "energy_above_hull_meV_per_atom": 32, "magnetic_order": "none"}, "notes_on_the_results": {"notes": ["In r²SCAN+rVV10 the crystal has almost no gap, so any laser would be in resonance.", "In r²SCAN+rVV10 the least direct gap is only 0.59 eV, under our limit of 0.7 eV, below which a response of third order depends strongly on the gap, and may not be converged. So the lines' areas are unsettled, and nothing that rests on them counts as a value.", "Its lines under 50 cm⁻¹ aren't counted among the strongest, in the shares or in the efficiencies. They lie close to the laser's own line, and their areas go nearly as the inverse square of an unsure frequency. As calculated, and in percent of the strongest line above 50 cm⁻¹, those areas are under 1 at 29 and under 1 at 50 cm⁻¹.", "By the unsettled areas, the line of largest area above 50 cm⁻¹, at 95 cm⁻¹ and of symmetry A1, has an efficiency of 4236393 × 10⁻⁹ per cm and steradian, and 61% of the area of all the transverse lines above 50 cm⁻¹. Together, they have 6892368 × 10⁻⁹ per cm and steradian.", "In the vibration at 95 cm⁻¹, with the largest move of an atom taken as 0.1 Å, the first-order changes of length include −0.07 to +0.08 Å for Au–Te (2.71 to 3.08 Å long, and changing most at 3.08) and −0.04 to +0.03 Å for Y–Te (3.03 to 3.31 Å long, and changing most at 3.08).", "For the three strongest lines above 50 cm⁻¹ by the unsettled areas, the sites with at least 15% of the kinetic energy are: Te2 (82%) and Y (18%) in the A1 line at 95 cm⁻¹; Te2 (91%) in the A2 line at 137 cm⁻¹; Y (84%) in the A1 line at 121 cm⁻¹. An element's sites are numbered in the structure's order.", "With a least direct gap of only 0.59 eV in r²SCAN+rVV10, the Raman strengths are rough, and in our test a gap of 1.2 eV gave ZnO the wrong strongest line. They grow fast as a gap narrows, so any error in the gap shows in them, and a laser of 2.33 eV that is near the real gap, or above it, gives other strengths, by resonance.", "Polar modes are given at their transverse frequencies, with only the Raman area that is scattered within about 15 cm⁻¹ of those. Their longitudinal and oblique waves scatter at other frequencies, up to 185 cm⁻¹, and are left out of the lines, the total and the shares."]}, "run_times": {"this_property": ["r²SCAN+rVV10 finite-difference Γ-point phonons with their ground state (8 atoms, 189 k-points): 54 s on 16 vCPUs (AMD EPYC).", "r²SCAN DFPT permittivity and Born charges with their ground state (8 atoms, 189 k-points, 1,125-point k-mesh for the density and further k-points of its own for the field's response): 2.0 min on 16 vCPUs (AMD EPYC).", "r²SCAN DFPT Raman tensors and χ⁽²⁾ with their ground state (8 atoms, 60 k-points, 1,215-point k-mesh for the density and further k-points of its own for the field's response): 2.1 h on 16 vCPUs (Intel Xeon).", "Together these used 35 vCPU-hours."]}}